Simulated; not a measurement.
{"formula": "In2HfF11", "space_group": "Ibam", "property": "orbital make-up of the electronic states", "method": {"name": "r²SCAN, with Löwdin's projections of the states", "program": "our DFT code", "known_error": "In our tests on 61 crystals, our DFT code and VASP agreed within 0.05 eV on a centre and 1 point on a share nine times in ten, but another choice of orbitals often changes a share by 10 to 60% of itself, and typically moves a centre by 0.1 eV, or by 0.3 for an early metal's d and 0.7 for a metal's p."}, "notes": ["Our DFT code projects the states on free atoms' orbitals, made orthogonal by Löwdin's method, and our own script averages over energy, so counts and shares are approximate.", "A shell's centre is the mean energy of the middle 80% of its filled states, over all its element's atoms, and its marks are the means around their 10% and 90% points. Its count includes its share of the bonds, so a formally empty shell has one too.", "What a shell has below the lowest energy that is counted, as in the 2s bands of N, O and F, is left out, so its count can be short.", "Energies are from the valence-band top, and states are counted down to −12 eV, or −17 for In 5s. A shell may have gaps between its marks, so its centre is a mean and needn't be a level. Weight in a distant band can pull a mark far out, and the centre too.", "The shares of the highest filled and the lowest empty state are means over any states that are degenerate with them. Those within 0.3 eV can differ, since a flatter band nearby can outweigh that state.", "The rest of the states lies in shells that aren't named, such as most elements' outer s, or in no orbital, as between the atoms. Most metals' empty p shells aren't projected on, so their neighbours' counts and shares take in part of that weight.", "These states are calculated without spin–orbit coupling, which would split Hf 5d and In 5p.", "The remaining notes are on the crystal's structure and ground state.", "Where the moments lie on non-metals, the gap in r²SCAN can be far narrower than a hybrid functional's.", "r²SCAN can choose the wrong magnetic order, or give one to a crystal that really has none."], "caution": "The crystal's structure or ground state is in some doubt; see the notes after the results.", "values": {"filled_shells": {"In 5s": {"electrons_per_atom": 0.4, "centre_eV": -4.86, "lower_mark_eV": -5.7, "upper_mark_eV": -3.3}, "In 5p": {"electrons_per_atom": 0.5, "centre_eV": -3.04, "lower_mark_eV": -4.3, "upper_mark_eV": -1.4}, "Hf 5d": {"electrons_per_atom": 1.4, "centre_eV": -2.94, "lower_mark_eV": -4.1, "upper_mark_eV": -2.0}, "F 2p": {"electrons_per_atom": 5.6, "centre_eV": -1.76, "lower_mark_eV": -4.0, "upper_mark_eV": -0.4}}, "shares_within_0.3_eV_of_the_valence_band_top_percent": {"F 2p": 99}, "shares_within_0.3_eV_of_the_conduction_band_bottom_percent": {"F 2p": 97, "In 5p": 1, "In 5s": 1, "the rest": 2}, "shares_of_the_highest_filled_state_percent": {"F 2p": 100}, "shares_of_the_lowest_empty_state_percent": {"F 2p": 96, "In 5p": 1, "In 5s": 1, "the rest": 2}, "other_spins_edge_below_the_valence_band_top_eV": 0.04, "other_spins_edge_above_the_conduction_band_bottom_eV": 4.26, "top_and_bottom_have_opposite_spins": false}, "structure": {"cell": {"a": 7.791, "b": 9.784, "c": 10.275}, "sites": [["In", "8j", 0.1661, 0.305, 0], ["Hf", "4a", 0, 0, 0.25], ["F", "4d", 0.5, 0, 0], ["F", "8j", 0.1067, 0.6897, 0], ["F", "16k", 0.0973, 0.1662, 0.1457], ["F", "16k", 0.2078, 0.0728, 0.3638]], "relaxed_in": "r²SCAN", "starting_structure": "a calculated one from the Alexandria database"}, "ground_state": {"method": "r²SCAN", "program": "our DFT code", "energy_above_hull_meV_per_atom": 83, "magnetic_order": "ferromagnetic", "kind_of_order_is_decided_in_this_method": false}, "notes_on_the_results": {"notes": ["The remaining notes are on the crystal's structure and ground state.", "The magnetic order is undecided, since the lowest states are too close to rank with confidence."]}, "run_times": {"this_property": ["Our DFT code, r²SCAN single point with density of states (28 atoms, 4×4×4 k-mesh, 9×9×9 k-mesh for the density of states, spin-polarised): 1.8 min on 16 vCPUs (AMD EPYC)."]}}